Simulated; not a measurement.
{"material": "P6₃/mmc Pt₂B(10-10) on P6₃/mmc Mg(0001)", "family": "joints between two conductors", "design": {"substrate": "Mg", "film": "Pt2B", "fit": 1}, "method": "One abrupt interface between two stoichiometric slabs in vacuum, at 0 K, with the film strained to the substrate. Indices are on the axes of each space group's standard setting. Each crystal was relaxed beforehand in r²SCAN+rVV10 in VASP. The learned potential PET-MAD ranked its faces and endings, and with D3 chose the arrangement, and but for magnetic metals and some other magnets set the film's thinning and inner displacements and each slab's far face, which DFT holds as they are. r²SCAN+rVV10 in our DFT code (PAW, 480 eV, dipole correction) relaxed up to 6 Å on each side of the interface, and the same atoms of each slab alone, for up to three pairs of endings. The values are those of the pair with the highest work of separation less the cost of its two cuts, which is the potential's less what the bare slabs gain in DFT.", "check_against_measurements": {"summary": "The works were compared with published values for 30 pairs. The 6 pairs of solid elements, whose values rest on estimated surface energies, were 0.27 J/m² off (root mean square), but the 24 of a metal on a carbide, nitride or boride, mostly measured as liquid drops and then raised by 28% (the median by which the solid metals' calculated surface energies exceed their liquids' measured surface tensions), were 1.3 J/m² too high on average, and their differences hardly beat predicting none (1.15 against 1.26 J/m²). The work functions of 41 faces, nearly all of elements, were 0.31 eV off, and 0.11 eV too low on average. Works between other compounds, and the distance, are unchecked. About a fifth of the library was added after this comparison: most of its magnets, ordered alloys and semimetals, every crystal of over 24 atoms, and those with Pr, Nd or a noble gas.", "properties": {"work of separation": {"bar": "missed, with an error in a change of 1.18 J/m², against a bar of 0.45 and 1.44 for predicting no change", "least_change_taken_as_resolved": "1.45 J/m²"}, "contact potential": {"bar": "missed, with an error in a change of 0.41 eV, against a bar of 0.30 and 0.82 for predicting no change", "least_change_taken_as_resolved": "0.45 eV"}}}, "warnings": ["Nothing tests how far the two crystals would react in time, or whether this interface could be grown. Other faces, endings or oxygen contents can give very different values."], "caution": "Some of these results are doubtful; see the notes after them.", "substrate": {"formula": "Mg", "space_group": "P6_3/mmc", "lattice_lengths_A": [3.142, 3.142, 5.236], "face": "(0001)", "cells_in_the_ending": 1, "outer_planes_before_relaxing": "Mg, Mg at 2.6 Å", "bare_work_function_eV": 3.86}, "film": {"formula": "Pt2B", "space_group": "P6_3/mmc", "lattice_lengths_A": [2.923, 2.923, 10.326], "face": "(10-10)", "cells_in_the_ending": 1, "outer_planes_before_relaxing": "Pt₂B, Pt₂B at 0.8 Å, Pt₂B at 2.5 Å", "on_the_relaxed_bare_face": "each element's outermost atom lies at a depth of 0.0 Å for B and 0.2 Å for Pt", "note": "The lattice lengths are the unstrained crystal's, and the bare levels the strained film's.", "bare_work_function_eV": 5.31}, "fit": "4 cells of Pt₂B(10-10) on 14 of Mg(0001), with [1-21-3] along [01-10], in 119.7 Å² and 190 atoms; the film is strained by +2.5% and −3.3% in the plane and +0.9% along its normal", "values": {"work_of_separation_J_per_m2": 2.98, "shortest_distance_across_A": 2.53, "contact_potential_eV": 1.45}, "standard_errors": {}, "definitions": {"work_of_separation_J_per_m2": "The energy to part the interface into two relaxed slabs, with the film still strained.", "shortest_distance_across_A": "The shortest distance between an atom of the substrate and one of the film.", "contact_potential_eV": "The film's work function less the substrate's, on the bare faces that join."}, "search": ["the learned potential PET-MAD, with D3's dispersion, relaxed 32 placings, and has a work of separation of 3.14 J/m² for this one", "Mg ends, before relaxing and in one cell of its face, in Mg, Mg at 2.6 Å", "Pt₂B ends, before relaxing and in one cell of its face, in Pt₂B, Pt₂B at 0.8 Å, Pt₂B at 2.5 Å"], "other_endings": [], "bonding": "shortest distance across 2.53 Å (Pt–Mg, the film's atom first); contacts within 1.17 times their covalent radii and 0.7 Å of both atoms' shortest: Pt–Mg 34.3 per nm² at 2.53–3.10 Å, B–Mg 1.7 per nm² at 2.61–2.63 Å", "structure": {"cell_A": [[-9.425, -5.442, 0.0], [3.142, -10.883, 0.0], [0.0, 0.0, 38.4]], "symbols": "Mg Mg Mg Mg Mg Mg Mg Mg Mg Mg Mg Mg Mg Mg Mg Mg Mg Mg Mg Mg Mg Mg Mg Mg Mg Mg Mg Mg Mg Mg Mg Mg Mg Mg Mg Mg Mg Mg Mg Mg Mg Mg Mg Mg Mg Mg Mg Mg Mg Mg Mg Mg Mg Mg Mg Mg Mg Mg Mg Mg Mg Mg Mg Mg Mg Mg Mg Mg Mg Mg Pt Pt B Pt Pt B Pt Pt B Pt Pt B Pt Pt B Pt Pt B Pt Pt B Pt Pt B Pt Pt B Pt Pt B Pt Pt B Pt Pt B Pt Pt B Pt Pt B Pt Pt B Pt Pt B Pt Pt B Pt Pt B Pt Pt B Pt Pt B Pt Pt B Pt Pt B Pt Pt B Pt Pt B Pt Pt B Pt Pt B Pt Pt B Pt Pt B Pt Pt B Pt Pt B Pt Pt B Pt Pt B Pt Pt B Pt Pt B Pt Pt B Pt Pt B Pt Pt B Pt Pt B Pt Pt B Pt Pt B", "substrate_atoms": 70, "positions_from_the_learned_potential_A": [[-3.14, -12.7, 7.41], [-4.71, -11.79, 10.03], [-3.14, -12.7, 12.62], [-4.76, -11.77, 15.16], [-3.34, -12.67, 17.62], [-4.71, -9.98, 7.41], [-6.28, -9.07, 10.03], [-4.71, -9.98, 12.62], [-6.3, -9.07, 15.2], [-4.93, -10.08, 17.86], [-6.28, -7.26, 7.41], [-7.85, -6.35, 10.03], [-6.28, -7.26, 12.62], [-7.83, -6.39, 15.13], [-6.14, -7.33, 17.81], [-1.57, -9.98, 7.41], [-3.14, -9.07, 10.03], [-1.57, -9.98, 12.62], [-3.19, -9.06, 15.24], [-1.76, -10.06, 17.84], [-3.14, -7.26, 7.41], [-4.71, -6.35, 10.03], [-3.14, -7.26, 12.62], [-4.73, -6.31, 15.16], [-3.2, -7.09, 17.7], [-4.71, -4.53, 7.41], [-6.28, -3.63, 10.03], [-4.71, -4.53, 12.62], [-3.12, -14.48, 15.1], [-4.58, -4.3, 17.56], [1.57, -9.98, 7.41], [0.0, -9.07, 10.03], [1.57, -9.98, 12.62], [-0.05, -9.05, 15.28], [1.57, -10.01, 17.63], [0.0, -7.26, 7.41], [-1.57, -6.35, 10.03], [-0.0, -7.26, 12.62], [-1.56, -6.31, 15.32], [-0.24, -7.38, 18.09], [-1.57, -4.53, 7.41], [-3.14, -3.63, 10.03], [-1.57, -4.53, 12.62], [-3.03, -3.59, 15.24], [-1.5, -4.59, 18.23], [0.0, -12.7, 7.41], [-1.57, -11.79, 10.03], [-0.0, -12.7, 12.62], [-1.52, -11.8, 15.28], [-3.0, -1.85, 18.23], [-6.28, -12.7, 7.41], [1.57, -6.35, 10.03], [-6.28, -12.7, 12.62], [1.53, -6.39, 15.16], [-6.47, -12.94, 17.62], [-7.85, -9.98, 7.41], [0.0, -3.63, 10.03], [-7.85, -9.98, 12.62], [0.01, -3.63, 15.21], [-7.96, -10.12, 17.66], [0.0, -1.81, 7.41], [-1.57, -0.91, 10.03], [-0.0, -1.81, 12.62], [-1.56, -0.92, 15.22], [0.1, -1.79, 17.71], [-4.71, -15.42, 7.41], [-6.28, -14.51, 10.03], [-4.71, -15.42, 12.62], [-6.26, -14.56, 15.13], [-7.62, -4.67, 17.59], [-3.7, -3.88, 30.66], [-0.94, -3.08, 30.66], [-7.43, -4.84, 30.54], [-3.31, -13.96, 30.11], [-6.05, -14.75, 30.09], [-2.71, -2.12, 30.99], [-4.08, -2.52, 28.2], [-1.28, -1.69, 28.2], [-4.64, -14.35, 28.34], [-3.7, -12.6, 27.42], [-6.36, -13.37, 27.41], [0.07, -11.63, 27.5], [-3.64, -3.87, 25.75], [-0.92, -3.06, 25.75], [-7.39, -4.82, 25.73], [-3.28, -13.94, 24.84], [-6.0, -14.75, 24.84], [-2.68, -2.1, 24.86], [-4.05, -2.5, 23.22], [-1.27, -1.7, 23.08], [-4.68, -14.36, 23.13], [-3.65, -12.61, 22.32], [-6.41, -13.38, 22.31], [0.11, -11.59, 22.47], [-2.97, -3.7, 20.38], [-0.22, -3.0, 20.0], [-6.7, -4.65, 20.38], [-2.47, -13.86, 19.69], [-5.35, -14.5, 19.72], [-1.85, -1.94, 21.01], [-2.91, -6.6, 30.66], [-0.16, -5.8, 30.66], [-6.64, -7.56, 30.54], [-5.66, -5.8, 30.11], [-8.4, -6.59, 30.09], [-1.93, -4.84, 30.99], [-3.3, -5.24, 28.2], [-0.49, -4.41, 28.2], [-7.0, -6.18, 28.34], [-6.06, -4.44, 27.42], [-8.72, -5.21, 27.41], [-2.29, -3.47, 27.5], [-2.86, -6.59, 25.75], [-0.13, -5.78, 25.75], [-6.6, -7.54, 25.73], [-5.63, -5.78, 24.84], [-8.36, -6.58, 24.84], [-1.89, -4.82, 24.86], [-3.26, -5.21, 23.2], [-0.51, -4.43, 23.08], [-7.03, -6.17, 23.14], [-6.01, -4.43, 22.31], [-8.76, -5.21, 22.27], [-2.31, -3.46, 22.37], [-2.1, -6.43, 20.28], [0.61, -5.67, 19.97], [-5.92, -7.34, 20.45], [-4.87, -5.66, 19.72], [-7.71, -6.38, 19.73], [-1.04, -4.69, 21.0], [-2.13, -9.32, 30.66], [0.63, -8.52, 30.66], [-5.86, -10.28, 30.54], [-4.88, -8.52, 30.11], [-7.62, -9.31, 30.09], [-1.14, -7.56, 30.99], [-2.51, -7.96, 28.2], [0.29, -7.13, 28.2], [-6.22, -8.9, 28.34], [-5.27, -7.16, 27.42], [-7.93, -7.93, 27.41], [-1.5, -6.19, 27.5], [-2.07, -9.31, 25.75], [0.65, -8.5, 25.75], [-5.82, -10.26, 25.73], [-4.85, -8.5, 24.84], [-7.57, -9.31, 24.84], [-1.1, -7.54, 24.86], [-2.44, -7.92, 23.17], [0.29, -7.14, 23.06], [-6.22, -8.91, 23.15], [-5.2, -7.13, 22.36], [-7.94, -7.92, 22.3], [-1.53, -6.17, 22.32], [-1.4, -9.1, 20.4], [1.41, -8.43, 19.87], [-5.08, -10.05, 20.46], [-4.11, -8.31, 19.77], [-6.86, -9.1, 19.77], [-0.18, -7.39, 20.97], [-1.34, -12.04, 30.66], [1.41, -11.24, 30.66], [-5.07, -13.0, 30.54], [-4.09, -11.24, 30.11], [-6.83, -12.03, 30.09], [-0.36, -10.28, 30.99], [-1.73, -10.68, 28.2], [1.08, -9.85, 28.2], [-5.43, -11.62, 28.34], [-4.49, -9.88, 27.42], [-7.15, -10.65, 27.41], [-0.72, -8.91, 27.5], [-1.28, -12.03, 25.75], [1.44, -11.22, 25.75], [-5.03, -12.98, 25.73], [-4.06, -11.22, 24.84], [-6.78, -12.03, 24.84], [-0.32, -10.26, 24.86], [-1.68, -10.64, 23.18], [1.08, -9.86, 23.21], [-5.44, -11.66, 23.14], [-4.41, -9.87, 22.37], [-7.16, -10.65, 22.33], [-0.66, -8.92, 22.38], [-0.72, -11.87, 20.59], [2.12, -11.23, 19.86], [-4.26, -12.85, 20.36], [-3.3, -11.06, 19.76], [-6.06, -11.78, 19.82], [0.33, -10.19, 20.04]], "relaxed_positions_A": [[-3.14, -12.7, 7.41], [-4.71, -11.79, 10.03], [-3.14, -12.7, 12.62], [-4.76, -11.77, 15.16], [-3.31, -12.66, 17.65], [-4.71, -9.98, 7.41], [-6.28, -9.07, 10.03], [-4.71, -9.98, 12.62], [-6.31, -9.07, 15.2], [-4.92, -10.06, 17.88], [-6.28, -7.26, 7.41], [-7.85, -6.35, 10.03], [-6.28, -7.26, 12.62], [-7.83, -6.37, 15.14], [-6.14, -7.33, 17.86], [-1.57, -9.98, 7.41], [-3.14, -9.07, 10.03], [-1.57, -9.98, 12.62], [-3.18, -9.07, 15.22], [-1.7, -10.12, 17.83], [-3.14, -7.26, 7.41], [-4.71, -6.35, 10.03], [-3.14, -7.26, 12.62], [-4.72, -6.31, 15.18], [-3.19, -7.13, 17.73], [-4.71, -4.53, 7.41], [-6.28, -3.63, 10.03], [-4.71, -4.53, 12.62], [-3.11, -14.48, 15.12], [-4.54, -4.27, 17.64], [1.57, -9.98, 7.41], [0.0, -9.07, 10.03], [1.57, -9.98, 12.62], [-0.05, -9.06, 15.28], [1.63, -9.99, 17.65], [0.0, -7.26, 7.41], [-1.57, -6.35, 10.03], [0.0, -7.26, 12.62], [-1.55, -6.31, 15.32], [-0.23, -7.38, 18.11], [-1.57, -4.53, 7.41], [-3.14, -3.63, 10.03], [-1.57, -4.53, 12.62], [-3.05, -3.59, 15.21], [-1.46, -4.6, 18.2], [0.0, -12.7, 7.41], [-1.57, -11.79, 10.03], [0.0, -12.7, 12.62], [-1.53, -11.81, 15.22], [-2.85, -1.84, 18.15], [-6.28, -12.7, 7.41], [1.57, -6.35, 10.03], [-6.28, -12.7, 12.62], [1.54, -6.39, 15.14], [-6.43, -12.94, 17.62], [-7.85, -9.98, 7.41], [0.0, -3.63, 10.03], [-7.85, -9.98, 12.62], [0.0, -3.63, 15.19], [-7.94, -10.16, 17.67], [0.0, -1.81, 7.41], [-1.57, -0.91, 10.03], [0.0, -1.81, 12.62], [-1.56, -0.92, 15.2], [0.15, -1.78, 17.71], [-4.71, -15.42, 7.41], [-6.28, -14.51, 10.03], [-4.71, -15.42, 12.62], [-6.25, -14.56, 15.12], [-7.56, -4.66, 17.67], [-3.68, -3.9, 30.66], [-0.92, -3.09, 30.66], [-7.41, -4.85, 30.54], [-3.29, -13.98, 30.11], [-6.03, -14.77, 30.08], [-2.69, -2.13, 30.99], [-4.06, -2.54, 28.2], [-1.26, -1.71, 28.2], [-4.63, -14.36, 28.34], [-3.69, -12.61, 27.42], [-6.35, -13.39, 27.41], [0.09, -11.64, 27.5], [-3.62, -3.88, 25.74], [-0.9, -3.07, 25.75], [-7.37, -4.83, 25.73], [-3.26, -13.95, 24.84], [-5.98, -14.76, 24.84], [-2.66, -2.11, 24.86], [-3.99, -2.51, 23.19], [-1.31, -1.69, 23.06], [-4.66, -14.37, 23.13], [-3.63, -12.59, 22.34], [-6.4, -13.43, 22.33], [0.13, -11.58, 22.33], [-3.01, -3.68, 20.27], [-0.29, -2.96, 20.02], [-6.76, -4.66, 20.42], [-2.56, -13.87, 19.76], [-5.4, -14.49, 19.77], [-1.98, -1.92, 21.0], [-2.89, -6.62, 30.66], [-0.14, -5.81, 30.66], [-6.63, -7.57, 30.54], [-5.65, -5.82, 30.11], [-8.38, -6.61, 30.08], [-1.91, -4.85, 30.99], [-3.28, -5.26, 28.2], [-0.47, -4.43, 28.2], [-6.98, -6.2, 28.34], [-6.04, -4.45, 27.42], [-8.7, -5.22, 27.41], [-2.27, -3.48, 27.5], [-2.84, -6.6, 25.74], [-0.11, -5.79, 25.75], [-6.59, -7.55, 25.73], [-5.62, -5.79, 24.84], [-8.34, -6.6, 24.84], [-1.87, -4.84, 24.86], [-3.19, -5.23, 23.18], [-0.53, -4.42, 23.08], [-7.02, -6.2, 23.15], [-6.0, -4.42, 22.35], [-8.74, -5.25, 22.29], [-2.27, -3.46, 22.29], [-2.14, -6.4, 20.24], [0.55, -5.63, 20.02], [-5.96, -7.35, 20.48], [-4.92, -5.66, 19.77], [-7.74, -6.39, 19.8], [-1.18, -4.65, 21.01], [-2.11, -9.34, 30.66], [0.65, -8.53, 30.66], [-5.84, -10.29, 30.54], [-4.86, -8.54, 30.11], [-7.6, -9.33, 30.08], [-1.12, -7.58, 30.99], [-2.49, -7.98, 28.2], [0.31, -7.15, 28.2], [-6.2, -8.92, 28.34], [-5.26, -7.17, 27.42], [-7.92, -7.94, 27.41], [-1.48, -6.2, 27.5], [-2.05, -9.32, 25.74], [0.67, -8.52, 25.75], [-5.8, -10.27, 25.73], [-4.83, -8.51, 24.84], [-7.55, -9.32, 24.84], [-1.09, -7.56, 24.86], [-2.39, -7.95, 23.16], [0.29, -7.15, 23.07], [-6.21, -8.93, 23.15], [-5.2, -7.12, 22.38], [-7.93, -7.97, 22.32], [-1.46, -6.19, 22.28], [-1.4, -9.06, 20.3], [1.36, -8.39, 19.94], [-5.13, -10.05, 20.49], [-4.15, -8.3, 19.83], [-6.91, -9.1, 19.81], [-0.3, -7.35, 20.99], [-1.32, -12.06, 30.66], [1.43, -11.25, 30.66], [-5.06, -13.01, 30.54], [-4.08, -11.26, 30.11], [-6.81, -12.05, 30.08], [-0.34, -10.3, 30.99], [-1.71, -10.7, 28.2], [1.1, -9.87, 28.2], [-5.41, -11.64, 28.34], [-4.47, -9.89, 27.42], [-7.13, -10.67, 27.41], [-0.7, -8.92, 27.5], [-1.27, -12.05, 25.74], [1.46, -11.24, 25.75], [-5.01, -12.99, 25.73], [-4.04, -11.23, 24.84], [-6.77, -12.04, 24.84], [-0.3, -10.28, 24.86], [-1.62, -10.65, 23.12], [1.04, -9.87, 23.18], [-5.42, -11.67, 23.14], [-4.39, -9.86, 22.39], [-7.14, -10.69, 22.35], [-0.62, -8.93, 22.3], [-0.73, -11.84, 20.42], [2.1, -11.2, 19.9], [-4.33, -12.81, 20.39], [-3.35, -11.03, 19.8], [-6.11, -11.77, 19.85], [0.31, -10.15, 19.94]], "largest_force_eV_per_A": 0.039}, "notes_on_the_results": {"warnings": ["The joined cell has rearranged, moving an atom of B in Pt₂B by 1.5 Å, and another search could end elsewhere.", "Alone, the slab of Pt₂B has rearranged, moving an atom of B by 1.9 Å. Its bare levels are that slab's, and the work is measured against it."]}, "run_times": ["structure search with the learned potential PET-MAD and D3 (190 atoms): 317 s on 16 vCPUs (Intel Xeon).", "r²SCAN+rVV10 relaxation of a slab in our DFT code, 3 runs (70 to 190 atoms): 37 to 578 s each on 16 vCPUs (AMD EPYC, Intel Xeon).", "r²SCAN+rVV10 single point of a slab in our DFT code, 3 runs (70 to 190 atoms): 64 to 553 s each on 16 vCPUs (AMD EPYC, Intel Xeon)."]}